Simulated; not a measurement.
{"material": "amorphous Hf₀.₉Mg₀.₁O₁.₆₃N₀.₁₈ on 4H-SiC", "family": "amorphous insulators on GaN and silicon carbide", "design": {"channel": "4H-SiC", "host": "Hf", "guest": "Mg", "share": 0.1, "nitrogen": 0.1}, "what": "one periodic stack of amorphous Hf₀.₉Mg₀.₁O₁.₆₃N₀.₁₈ and 4H-SiC(0001), with two interfaces", "formula": "Hf31Mg3C120H24N8O65Si120", "method": "Quenched from the melt with the learned potential PET-MAD, and partly relaxed in r²SCAN with the channel's inner planes held. The barriers use this stack's line-up, HSE06 edges for the channel, and dielectric-dependent PBE0 edges for the vibrating glass. The channel is two mirrored halves, whose backs are capped with hydrogen and face each other across a gap.", "check_against_measurements": {"summary": "Barriers for holes were compared with 18 photoemission values from three groups, mostly of simple oxides on GaN. A change of insulator within one group's values was 0.63 eV off, against 1.03 eV for predicting no change, but among the metal oxides alone it was hardly better than predicting no change. Barriers for electrons failed the same check (1.6 eV off, no better than no change), and oxynitrides, the interface's own dipole and the other properties are unchecked.", "properties": {"barrier for holes": {"bar": "missed, with an error in a change of 0.63 eV, where 0.5 was allowed and predicting no change gives 1.03", "least_change_taken_as_resolved": "0.65 eV"}}, "failed": {"barrier for electrons": "an error in a change of 1.63 eV, against a bar of 0.50 and 1.60 for predicting no change"}}, "known_limit": "Against 12 measured cases on GaN and SiC, ten of this method's conduction edges were within about 0.8 eV, as often high as low. MgO's was about 3 eV too low, and that of an oxide of Al and Ti 1.5 eV too high. So a change in the barrier for electrons between insulators was no better than predicting none.", "caveats": ["By our own rule, a cell is partly crystallised if its cations' strongest Bragg peak is over half a perfect crystal's. Glassy ones have 0.15 to 0.4 of it, and some lie between.", "The hybrid's gaps of these glasses can miss those of real films by about 2 eV either way. Silica's is 9.9 eV against a measured 8.9 (Afanas'ev and Stesmans, 2000), and MgO's barriers on GaN are 2.3 eV for holes and 0.1 for electrons, against a measured 1.2 and 2.8 (Supardan and colleagues, 2019)."], "against_photoemission": "This very pair wasn't compared. In the check's HfO₂ on 4H-SiC, the insulator's conduction edge over the channel's valence edge is 0.23 eV above one group's measured value, and the barrier for holes is 0.57 eV above one group's measured value. Nitrogen moves the valence edge, and this design may miss by another amount.", "quench_ps": 13.8, "partly_crystallised": false, "strongest_bragg_peak_of_the_cations": 0.262, "barriers_ev": {"electrons": 0.758, "holes": 1.554}, "r2scan_gap_at_one_k_point_ev": 3.066, "largest_force_left_ev_angstrom": 0.068, "structure_from_learned_potential": {"lattice_angstrom": [[9.228, 5.328, 0.0], [-9.228, 5.328, 0.0], [0.0, 0.0, 43.749]], "sites_fractional": [["Si", 0.9982, 0.5008, 0.6268], ["Si", 0.1664, 0.836, 0.6263], ["Si", 0.0027, 0.004, 0.6268], ["Si", 0.1673, 0.3381, 0.6274], ["Si", 0.3347, 0.668, 0.6267], ["Si", 0.3358, 0.1707, 0.6259], ["Si", 0.502, 0.5041, 0.6251], ["Si", 0.663, 0.8313, 0.6282], ["Si", 0.5011, 0.005, 0.6266], ["Si", 0.6681, 0.3377, 0.6264], ["Si", 0.8349, 0.6704, 0.6256], ["Si", 0.8339, 0.1712, 0.6285], ["C", 0.1667, 0.6679, 0.6133], ["C", 0.3332, 0.0018, 0.612], ["C", 0.168, 0.1718, 0.6125], ["C", 0.3331, 0.5019, 0.6121], ["C", 0.4994, 0.8352, 0.6126], ["C", 0.5017, 0.3367, 0.612], ["C", 0.6676, 0.6701, 0.6116], ["C", 0.8321, 0.0015, 0.6139], ["C", 0.6687, 0.1703, 0.6123], ["C", 0.8347, 0.5024, 0.6118], ["C", 0.0021, 0.8376, 0.6117], ["C", 0.0001, 0.3353, 0.613], ["Si", 0.1666, 0.6669, 0.5692], ["Si", 0.3331, 0.0001, 0.5689], ["Si", 0.1667, 0.1677, 0.5691], ["Si", 0.333, 0.5002, 0.5688], ["Si", 0.5001, 0.8336, 0.5692], ["Si", 0.5004, 0.3338, 0.5688], ["Si", 0.6669, 0.6677, 0.5688], ["Si", 0.8326, 0.0001, 0.5698], ["Si", 0.6674, 0.1672, 0.5691], ["Si", 0.8335, 0.5, 0.5688], ["Si", 0.0005, 0.8344, 0.5688], ["Si", 0.9996, 0.3333, 0.5693], ["C", 0.1667, 0.5, 0.5546], ["C", 0.3333, 0.8333, 0.5546], ["C", 0.1667, 1.0, 0.5546], ["C", 0.3333, 0.3333, 0.5546], ["C", 0.5, 0.6667, 0.5546], ["C", 0.5, 0.1667, 0.5546], ["C", 0.6667, 0.5, 0.5546], ["C", 0.8333, 0.8333, 0.5546], ["C", 0.6667, 1.0, 0.5546], ["C", 0.8333, 0.3333, 0.5546], ["C", 0.0, 0.6667, 0.5546], ["C", 0.0, 0.1667, 0.5546], ["Si", 0.1667, 0.5, 0.5113], ["Si", 0.3333, 0.8333, 0.5113], ["Si", 0.1667, 1.0, 0.5113], ["Si", 0.3333, 0.3333, 0.5113], ["Si", 0.5, 0.6667, 0.5113], ["Si", 0.5, 0.1667, 0.5113], ["Si", 0.6667, 0.5, 0.5113], ["Si", 0.8333, 0.8333, 0.5113], ["Si", 0.6667, 1.0, 0.5113], ["Si", 0.8333, 0.3333, 0.5113], ["Si", 0.0, 0.6667, 0.5113], ["Si", 0.0, 0.1667, 0.5113], ["C", 0.1667, 0.6667, 0.4969], ["C", 0.3333, 0.0, 0.4969], ["C", 0.1667, 0.1667, 0.4969], ["C", 0.3333, 0.5, 0.4969], ["C", 0.5, 0.8333, 0.4969], ["C", 0.5, 0.3333, 0.4969], ["C", 0.6667, 0.6667, 0.4969], ["C", 0.8333, 0.0, 0.4969], ["C", 0.6667, 0.1667, 0.4969], ["C", 0.8333, 0.5, 0.4969], ["C", 0.0, 0.8333, 0.4969], ["C", 0.0, 0.3333, 0.4969], ["Si", 0.1667, 0.6667, 0.4537], ["Si", 0.3333, 0.0, 0.4537], ["Si", 0.1667, 0.1667, 0.4537], ["Si", 0.3333, 0.5, 0.4537], ["Si", 0.5, 0.8333, 0.4537], ["Si", 0.5, 0.3333, 0.4537], ["Si", 0.6667, 0.6667, 0.4537], ["Si", 0.8333, 0.0, 0.4537], ["Si", 0.6667, 0.1667, 0.4537], ["Si", 0.8333, 0.5, 0.4537], ["Si", 0.0, 0.8333, 0.4537], ["Si", 0.0, 0.3333, 0.4537], ["C", 1.0, 0.5, 0.4395], ["C", 0.1667, 0.8333, 0.4395], ["C", 0.0, 0.0, 0.4395], ["C", 0.1667, 0.3333, 0.4395], ["C", 0.3333, 0.6667, 0.4395], ["C", 0.3333, 0.1667, 0.4395], ["C", 0.5, 0.5, 0.4395], ["C", 0.6667, 0.8333, 0.4395], ["C", 0.5, 1.0, 0.4395], ["C", 0.6667, 0.3333, 0.4395], ["C", 0.8333, 0.6667, 0.4395], ["C", 0.8333, 0.1667, 0.4395], ["Si", 1.0, 0.5, 0.3962], ["Si", 0.1667, 0.8333, 0.3962], ["Si", 0.0, 0.0, 0.3962], ["Si", 0.1667, 0.3333, 0.3962], ["Si", 0.3333, 0.6667, 0.3962], ["Si", 0.3333, 0.1667, 0.3962], ["Si", 0.5, 0.5, 0.3962], ["Si", 0.6667, 0.8333, 0.3962], ["Si", 0.5, 1.0, 0.3962], ["Si", 0.6667, 0.3333, 0.3962], ["Si", 0.8333, 0.6667, 0.3962], ["Si", 0.8333, 0.1667, 0.3962], ["C", 0.1667, 0.6667, 0.3818], ["C", 0.3333, 0.0, 0.3818], ["C", 0.1667, 0.1667, 0.3818], ["C", 0.3333, 0.5, 0.3818], ["C", 0.5, 0.8333, 0.3818], ["C", 0.5, 0.3333, 0.3818], ["C", 0.6667, 0.6667, 0.3818], ["C", 0.8333, 0.0, 0.3818], ["C", 0.6667, 0.1667, 0.3818], ["C", 0.8333, 0.5, 0.3818], ["C", 0.0, 0.8333, 0.3818], ["C", 0.0, 0.3333, 0.3818], ["H", 0.1667, 0.6667, 0.3573], ["H", 0.3333, 0.0, 0.3573], ["H", 0.1667, 0.1667, 0.3573], ["H", 0.3333, 0.5, 0.3573], ["H", 0.5, 0.8333, 0.3573], ["H", 0.5, 0.3333, 0.3573], ["H", 0.6667, 0.6667, 0.3573], ["H", 0.8333, 0.0, 0.3573], ["H", 0.6667, 0.1667, 0.3573], ["H", 0.8333, 0.5, 0.3573], ["H", 0.0, 0.8333, 0.3573], ["H", 0.0, 0.3333, 0.3573], ["Si", 0.9977, 0.5001, 0.9999], ["Si", 0.1645, 0.8375, 0.9992], ["Si", 0.9966, 0.0015, 0.0009], ["Si", 0.1676, 0.3348, 0.001], ["Si", 0.3305, 0.6681, 0.9982], ["Si", 0.3307, 0.1673, 0.001], ["Si", 0.4996, 0.5032, 0.0006], ["Si", 0.6615, 0.8312, 0.9981], ["Si", 0.4996, 0.0019, 0.9995], ["Si", 0.664, 0.335, 0.9997], ["Si", 0.8336, 0.6688, 0.9999], ["Si", 0.8306, 0.1686, 0.0002], ["C", 0.1645, 0.6687, 0.0129], ["C", 0.3324, 0.001, 0.0141], ["C", 0.1651, 0.1675, 0.0151], ["C", 0.3329, 0.5035, 0.0142], ["C", 0.4971, 0.8336, 0.0135], ["C", 0.4985, 0.3347, 0.0141], ["C", 0.6668, 0.6688, 0.014], ["C", 0.8282, 0.9999, 0.0133], ["C", 0.6652, 0.1694, 0.0142], ["C", 0.8314, 0.4999, 0.014], ["C", 0.9988, 0.8352, 0.0145], ["C", 0.999, 0.3342, 0.0144], ["Si", 0.1665, 0.6672, 0.057], ["Si", 0.3331, 0.9999, 0.0574], ["Si", 0.1665, 0.1668, 0.0579], ["Si", 0.3335, 0.5011, 0.0574], ["Si", 0.4995, 0.8331, 0.057], ["Si", 0.5, 0.3336, 0.0576], ["Si", 0.6668, 0.6674, 0.0573], ["Si", 0.8319, 0.9996, 0.0571], ["Si", 0.6665, 0.1672, 0.0575], ["Si", 0.8329, 0.4998, 0.0574], ["Si", 0.9999, 0.8335, 0.0575], ["Si", 0.9997, 0.3335, 0.0576], ["C", 0.1667, 0.5, 0.0718], ["C", 0.3333, 0.8333, 0.0718], ["C", 0.1667, 1.0, 0.0718], ["C", 0.3333, 0.3333, 0.0718], ["C", 0.5, 0.6667, 0.0718], ["C", 0.5, 0.1667, 0.0718], ["C", 0.6667, 0.5, 0.0718], ["C", 0.8333, 0.8333, 0.0718], ["C", 0.6667, 1.0, 0.0718], ["C", 0.8333, 0.3333, 0.0718], ["C", 0.0, 0.6667, 0.0718], ["C", 0.0, 0.1667, 0.0718], ["Si", 0.1667, 0.5, 0.1151], ["Si", 0.3333, 0.8333, 0.1151], ["Si", 0.1667, 1.0, 0.1151], ["Si", 0.3333, 0.3333, 0.1151], ["Si", 0.5, 0.6667, 0.1151], ["Si", 0.5, 0.1667, 0.1151], ["Si", 0.6667, 0.5, 0.1151], ["Si", 0.8333, 0.8333, 0.1151], ["Si", 0.6667, 1.0, 0.1151], ["Si", 0.8333, 0.3333, 0.1151], ["Si", 0.0, 0.6667, 0.1151], ["Si", 0.0, 0.1667, 0.1151], ["C", 0.1667, 0.6667, 0.1295], ["C", 0.3333, 0.0, 0.1295], ["C", 0.1667, 0.1667, 0.1295], ["C", 0.3333, 0.5, 0.1295], ["C", 0.5, 0.8333, 0.1295], ["C", 0.5, 0.3333, 0.1295], ["C", 0.6667, 0.6667, 0.1295], ["C", 0.8333, 0.0, 0.1295], ["C", 0.6667, 0.1667, 0.1295], ["C", 0.8333, 0.5, 0.1295], ["C", 0.0, 0.8333, 0.1295], ["C", 0.0, 0.3333, 0.1295], ["Si", 0.1667, 0.6667, 0.1727], ["Si", 0.3333, 0.0, 0.1727], ["Si", 0.1667, 0.1667, 0.1727], ["Si", 0.3333, 0.5, 0.1727], ["Si", 0.5, 0.8333, 0.1727], ["Si", 0.5, 0.3333, 0.1727], ["Si", 0.6667, 0.6667, 0.1727], ["Si", 0.8333, 0.0, 0.1727], ["Si", 0.6667, 0.1667, 0.1727], ["Si", 0.8333, 0.5, 0.1727], ["Si", 0.0, 0.8333, 0.1727], ["Si", 0.0, 0.3333, 0.1727], ["C", 1.0, 0.5, 0.1869], ["C", 0.1667, 0.8333, 0.1869], ["C", 0.0, 0.0, 0.1869], ["C", 0.1667, 0.3333, 0.1869], ["C", 0.3333, 0.6667, 0.1869], ["C", 0.3333, 0.1667, 0.1869], ["C", 0.5, 0.5, 0.1869], ["C", 0.6667, 0.8333, 0.1869], ["C", 0.5, 1.0, 0.1869], ["C", 0.6667, 0.3333, 0.1869], ["C", 0.8333, 0.6667, 0.1869], ["C", 0.8333, 0.1667, 0.1869], ["Si", 1.0, 0.5, 0.2302], ["Si", 0.1667, 0.8333, 0.2302], ["Si", 0.0, 0.0, 0.2302], ["Si", 0.1667, 0.3333, 0.2302], ["Si", 0.3333, 0.6667, 0.2302], ["Si", 0.3333, 0.1667, 0.2302], ["Si", 0.5, 0.5, 0.2302], ["Si", 0.6667, 0.8333, 0.2302], ["Si", 0.5, 1.0, 0.2302], ["Si", 0.6667, 0.3333, 0.2302], ["Si", 0.8333, 0.6667, 0.2302], ["Si", 0.8333, 0.1667, 0.2302], ["C", 0.1667, 0.6667, 0.2446], ["C", 0.3333, 0.0, 0.2446], ["C", 0.1667, 0.1667, 0.2446], ["C", 0.3333, 0.5, 0.2446], ["C", 0.5, 0.8333, 0.2446], ["C", 0.5, 0.3333, 0.2446], ["C", 0.6667, 0.6667, 0.2446], ["C", 0.8333, 0.0, 0.2446], ["C", 0.6667, 0.1667, 0.2446], ["C", 0.8333, 0.5, 0.2446], ["C", 0.0, 0.8333, 0.2446], ["C", 0.0, 0.3333, 0.2446], ["H", 0.1667, 0.6667, 0.2691], ["H", 0.3333, 0.0, 0.2691], ["H", 0.1667, 0.1667, 0.2691], ["H", 0.3333, 0.5, 0.2691], ["H", 0.5, 0.8333, 0.2691], ["H", 0.5, 0.3333, 0.2691], ["H", 0.6667, 0.6667, 0.2691], ["H", 0.8333, 0.0, 0.2691], ["H", 0.6667, 0.1667, 0.2691], ["H", 0.8333, 0.5, 0.2691], ["H", 0.0, 0.8333, 0.2691], ["H", 0.0, 0.3333, 0.2691], ["N", 0.1946, 0.9151, 0.8428], ["Hf", 0.0037, 0.3529, 0.698], ["N", 0.6311, 0.7617, 0.8883], ["Hf", 0.494, 0.686, 0.9299], ["O", 0.5025, 0.5129, 0.6626], ["O", 0.8287, 0.181, 0.9621], ["O", 0.9937, 0.1686, 0.9067], ["Hf", 0.933, 0.8727, 0.7569], ["N", 0.5049, 0.0127, 0.6656], ["O", 0.3998, 0.7817, 0.9053], ["N", 0.8382, 0.6665, 0.6639], ["O", 0.222, 0.915, 0.9039], ["O", 0.2447, 0.8575, 0.7762], ["O", 0.2981, 0.2078, 0.8509], ["Hf", 0.9821, 0.6631, 0.6935], ["N", 0.0053, 0.6275, 0.9016], ["O", 0.0618, 0.8473, 0.7212], ["O", 0.6618, 0.487, 0.9088], ["Hf", 0.8444, 0.9818, 0.8852], ["O", 0.0801, 0.3662, 0.8429], ["O", 0.1646, 0.3342, 0.9637], ["O", 0.828, 0.2963, 0.7258], ["O", 0.8991, 0.7198, 0.7844], ["Hf", 0.1829, 0.2909, 0.8727], ["O", 0.3559, 0.9033, 0.723], ["O", 0.5777, 0.626, 0.8082], ["Hf", 0.5833, 0.5577, 0.8734], ["O", 0.8419, 0.6623, 0.9628], ["O", 0.2564, 0.1473, 0.7275], ["Mg", 0.2255, 0.7508, 0.9288], ["O", 0.998, 0.5004, 0.6654], ["O", 0.2436, 0.6143, 0.7864], ["O", 0.661, 0.0028, 0.7178], ["O", 0.263, 0.1917, 0.9081], ["O", 0.4241, 0.482, 0.9085], ["O", 0.4236, 0.1453, 0.7943], ["O", 0.5076, 0.0647, 0.8534], ["Hf", 0.7386, 0.5867, 0.8117], ["Hf", 0.1532, 0.2414, 0.7572], ["O", 0.3338, 0.1648, 0.663], ["O", 0.6579, 0.3364, 0.9608], ["Mg", 0.2227, 0.0862, 0.8149], ["O", 0.3275, 0.6691, 0.9603], ["Hf", 0.8435, 0.5255, 0.9323], ["O", 0.8417, 0.339, 0.9121], ["O", 0.5495, 0.1996, 0.7314], ["O", 0.3897, 0.7532, 0.8355], ["Hf", 0.8939, 0.1818, 0.8251], ["Hf", 0.3597, 0.063, 0.7521], ["O", 0.6125, 0.4129, 0.8428], ["Hf", 0.8374, 0.9927, 0.6892], ["Hf", 0.4866, 0.8501, 0.6919], ["O", 0.8082, 0.9477, 0.7738], ["Hf", 0.6523, 0.1508, 0.9316], ["O", 0.0408, 0.6191, 0.84], ["O", 0.4967, 0.5021, 0.963], ["O", 0.6863, 0.0296, 0.903], ["O", 0.8123, 0.2997, 0.8453], ["Hf", 0.3524, 0.5021, 0.6954], ["O", 0.0012, 0.0048, 0.9639], ["N", 0.0134, 0.0124, 0.6664], ["Hf", 0.9825, 0.4556, 0.8715], ["O", 0.7109, 0.1455, 0.7945], ["Mg", 0.7186, 0.3918, 0.7453], ["O", 0.5123, 0.0146, 0.9623], ["O", 0.8007, 0.564, 0.7198], ["O", 0.0764, 0.5689, 0.7206], ["N", 0.6524, 0.8221, 0.6684], ["O", 0.1139, 0.0459, 0.7765], ["O", 0.2942, 0.3644, 0.7878], ["O", 0.9916, 0.491, 0.9617], ["Hf", 0.3464, 0.079, 0.875], ["O", 0.7101, 0.4096, 0.7887], ["O", 0.3926, 0.6778, 0.7232], ["O", 0.1581, 0.8352, 0.6648], ["O", 0.5043, 0.5011, 0.7195], ["O", 0.1667, 0.8522, 0.9614], ["Hf", 0.2217, 0.7674, 0.8185], ["O", 0.7367, 0.9927, 0.8466], ["Hf", 0.0161, 0.3247, 0.9357], ["Hf", 0.3675, 0.5461, 0.8116], ["O", 0.3424, 0.6652, 0.6651], ["O", 0.1708, 0.3581, 0.6657], ["O", 0.7953, 0.8235, 0.7195], ["O", 0.9856, 0.2356, 0.7816], ["O", 0.3256, 0.1691, 0.963], ["Hf", 0.2436, 0.704, 0.746], ["O", 0.9614, 0.1354, 0.7246], ["O", 0.0073, 0.1035, 0.8511], ["O", 0.668, 0.3359, 0.6639], ["O", 0.6419, 0.8126, 0.9609], ["N", 0.8407, 0.1829, 0.6689], ["Hf", 0.4625, 0.3382, 0.9322], ["O", 0.9734, 0.9031, 0.9009], ["O", 0.5069, 0.1888, 0.9097], ["O", 0.372, 0.4807, 0.8536], ["Hf", 0.1409, 0.0066, 0.9345], ["Hf", 0.1789, 0.0174, 0.6889], ["Hf", 0.7921, 0.107, 0.7564], ["O", 0.1334, 0.4435, 0.8992], ["Hf", 0.5335, 0.8809, 0.8688], ["O", 0.814, 0.6876, 0.8532], ["Hf", 0.0204, 0.78, 0.8716], ["Hf", 0.6141, 0.2415, 0.8204], ["O", 0.1833, 0.3913, 0.7242], ["Hf", 0.6504, 0.1838, 0.6919], ["Hf", 0.683, 0.6355, 0.6953]]}, "structure_after_r2scan": {"lattice_angstrom": [[9.228, 5.328, 0.0], [-9.228, 5.328, 0.0], [0.0, 0.0, 43.749]], "sites_fractional": [["Si", 0.9986, 0.4985, 0.6266], ["Si", 0.1668, 0.8338, 0.626], ["Si", 0.0041, 0.0019, 0.6268], ["Si", 0.1683, 0.3364, 0.627], ["Si", 0.3352, 0.666, 0.6266], ["Si", 0.336, 0.1688, 0.6257], ["Si", 0.5026, 0.5018, 0.625], ["Si", 0.6636, 0.8286, 0.6282], ["Si", 0.5011, 0.0028, 0.6269], ["Si", 0.6681, 0.3353, 0.6264], ["Si", 0.8356, 0.6676, 0.6257], ["Si", 0.8349, 0.1696, 0.6286], ["C", 0.1672, 0.666, 0.6133], ["C", 0.3336, 0.0001, 0.612], ["C", 0.1687, 0.1703, 0.6124], ["C", 0.3341, 0.5005, 0.612], ["C", 0.5001, 0.8337, 0.6127], ["C", 0.5019, 0.3348, 0.6119], ["C", 0.6683, 0.6678, 0.6116], ["C", 0.833, 0.9999, 0.6141], ["C", 0.6689, 0.1684, 0.6124], ["C", 0.8347, 0.4999, 0.6118], ["C", 0.0023, 0.8353, 0.6116], ["C", 0.0009, 0.3338, 0.6128], ["Si", 0.1667, 0.6665, 0.5692], ["Si", 0.3332, 0.9997, 0.5689], ["Si", 0.1668, 0.1674, 0.5691], ["Si", 0.3332, 0.4999, 0.5688], ["Si", 0.5002, 0.8333, 0.5693], ["Si", 0.5004, 0.3334, 0.5688], ["Si", 0.6671, 0.6673, 0.5688], ["Si", 0.8328, 0.9997, 0.5698], ["Si", 0.6674, 0.1669, 0.5692], ["Si", 0.8335, 0.4995, 0.5688], ["Si", 0.0004, 0.8339, 0.5688], ["Si", 0.9997, 0.333, 0.5693], ["C", 0.1667, 0.5, 0.5546], ["C", 0.3333, 0.8333, 0.5546], ["C", 0.1667, 1.0, 0.5546], ["C", 0.3333, 0.3333, 0.5546], ["C", 0.5, 0.6667, 0.5546], ["C", 0.5, 0.1667, 0.5546], ["C", 0.6667, 0.5, 0.5546], ["C", 0.8333, 0.8333, 0.5546], ["C", 0.6667, 1.0, 0.5546], ["C", 0.8333, 0.3333, 0.5546], ["C", 0.0, 0.6667, 0.5546], ["C", 0.0, 0.1667, 0.5546], ["Si", 0.1667, 0.5, 0.5113], ["Si", 0.3333, 0.8333, 0.5113], ["Si", 0.1667, 1.0, 0.5113], ["Si", 0.3333, 0.3333, 0.5113], ["Si", 0.5, 0.6667, 0.5113], ["Si", 0.5, 0.1667, 0.5113], ["Si", 0.6667, 0.5, 0.5113], ["Si", 0.8333, 0.8333, 0.5113], ["Si", 0.6667, 1.0, 0.5113], ["Si", 0.8333, 0.3333, 0.5113], ["Si", 0.0, 0.6667, 0.5113], ["Si", 0.0, 0.1667, 0.5113], ["C", 0.1667, 0.6667, 0.4969], ["C", 0.3333, 0.0, 0.4969], ["C", 0.1667, 0.1667, 0.4969], ["C", 0.3333, 0.5, 0.4969], ["C", 0.5, 0.8333, 0.4969], ["C", 0.5, 0.3333, 0.4969], ["C", 0.6667, 0.6667, 0.4969], ["C", 0.8333, 0.0, 0.4969], ["C", 0.6667, 0.1667, 0.4969], ["C", 0.8333, 0.5, 0.4969], ["C", 0.0, 0.8333, 0.4969], ["C", 0.0, 0.3333, 0.4969], ["Si", 0.1667, 0.6667, 0.4537], ["Si", 0.3333, 0.0, 0.4537], ["Si", 0.1667, 0.1667, 0.4537], ["Si", 0.3333, 0.5, 0.4537], ["Si", 0.5, 0.8333, 0.4537], ["Si", 0.5, 0.3333, 0.4537], ["Si", 0.6667, 0.6667, 0.4537], ["Si", 0.8333, 0.0, 0.4537], ["Si", 0.6667, 0.1667, 0.4537], ["Si", 0.8333, 0.5, 0.4537], ["Si", 0.0, 0.8333, 0.4537], ["Si", 0.0, 0.3333, 0.4537], ["C", 1.0, 0.5, 0.4395], ["C", 0.1667, 0.8333, 0.4395], ["C", 0.0, 0.0, 0.4395], ["C", 0.1667, 0.3333, 0.4395], ["C", 0.3333, 0.6667, 0.4395], ["C", 0.3333, 0.1667, 0.4395], ["C", 0.5, 0.5, 0.4395], ["C", 0.6667, 0.8333, 0.4395], ["C", 0.5, 1.0, 0.4395], ["C", 0.6667, 0.3333, 0.4395], ["C", 0.8333, 0.6667, 0.4395], ["C", 0.8333, 0.1667, 0.4395], ["Si", 1.0, 0.5, 0.3962], ["Si", 0.1667, 0.8333, 0.3962], ["Si", 0.0, 0.0, 0.3962], ["Si", 0.1667, 0.3333, 0.3962], ["Si", 0.3333, 0.6667, 0.3962], ["Si", 0.3333, 0.1667, 0.3962], ["Si", 0.5, 0.5, 0.3962], ["Si", 0.6667, 0.8333, 0.3962], ["Si", 0.5, 1.0, 0.3962], ["Si", 0.6667, 0.3333, 0.3962], ["Si", 0.8333, 0.6667, 0.3962], ["Si", 0.8333, 0.1667, 0.3962], ["C", 0.1667, 0.6667, 0.3818], ["C", 0.3333, 0.0, 0.3818], ["C", 0.1667, 0.1667, 0.3818], ["C", 0.3333, 0.5, 0.3818], ["C", 0.5, 0.8333, 0.3818], ["C", 0.5, 0.3333, 0.3818], ["C", 0.6667, 0.6667, 0.3818], ["C", 0.8333, 0.0, 0.3818], ["C", 0.6667, 0.1667, 0.3818], ["C", 0.8333, 0.5, 0.3818], ["C", 0.0, 0.8333, 0.3818], ["C", 0.0, 0.3333, 0.3818], ["H", 0.1667, 0.6667, 0.3573], ["H", 0.3333, 0.0, 0.3573], ["H", 0.1667, 0.1667, 0.3573], ["H", 0.3333, 0.5, 0.3573], ["H", 0.5, 0.8333, 0.3573], ["H", 0.5, 0.3333, 0.3573], ["H", 0.6667, 0.6667, 0.3573], ["H", 0.8333, 0.0, 0.3573], ["H", 0.6667, 0.1667, 0.3573], ["H", 0.8333, 0.5, 0.3573], ["H", 0.0, 0.8333, 0.3573], ["H", 0.0, 0.3333, 0.3573], ["Si", 0.9977, 0.4967, 1.0], ["Si", 0.1643, 0.8348, 0.9993], ["Si", 0.9967, 0.9986, 0.0008], ["Si", 0.1674, 0.3322, 0.0011], ["Si", 0.3307, 0.6656, 0.9983], ["Si", 0.3302, 0.1644, 0.001], ["Si", 0.4994, 0.5002, 0.0005], ["Si", 0.6615, 0.8282, 0.9982], ["Si", 0.4994, 0.9989, 0.9995], ["Si", 0.664, 0.3319, 0.9997], ["Si", 0.8338, 0.6657, 0.9997], ["Si", 0.8305, 0.1654, 0.0003], ["C", 0.1643, 0.6662, 0.0128], ["C", 0.3325, 0.9987, 0.0141], ["C", 0.165, 0.1651, 0.0151], ["C", 0.333, 0.5011, 0.0142], ["C", 0.4973, 0.8313, 0.0135], ["C", 0.4983, 0.3322, 0.014], ["C", 0.667, 0.6661, 0.0139], ["C", 0.8284, 0.9972, 0.0133], ["C", 0.6651, 0.1666, 0.0142], ["C", 0.8315, 0.4974, 0.014], ["C", 0.9984, 0.8325, 0.0145], ["C", 0.9989, 0.3314, 0.0145], ["Si", 0.1664, 0.6668, 0.0569], ["Si", 0.3331, 0.9994, 0.0573], ["Si", 0.1664, 0.1663, 0.0578], ["Si", 0.3335, 0.5007, 0.0574], ["Si", 0.4994, 0.8327, 0.0569], ["Si", 0.4999, 0.3331, 0.0575], ["Si", 0.6669, 0.6669, 0.0572], ["Si", 0.8318, 0.999, 0.0571], ["Si", 0.6664, 0.1668, 0.0574], ["Si", 0.8328, 0.4992, 0.0573], ["Si", 0.9997, 0.833, 0.0575], ["Si", 0.9996, 0.3329, 0.0576], ["C", 0.1667, 0.5, 0.0718], ["C", 0.3333, 0.8333, 0.0718], ["C", 0.1667, 1.0, 0.0718], ["C", 0.3333, 0.3333, 0.0718], ["C", 0.5, 0.6667, 0.0718], ["C", 0.5, 0.1667, 0.0718], ["C", 0.6667, 0.5, 0.0718], ["C", 0.8333, 0.8333, 0.0718], ["C", 0.6667, 1.0, 0.0718], ["C", 0.8333, 0.3333, 0.0718], ["C", 0.0, 0.6667, 0.0718], ["C", 0.0, 0.1667, 0.0718], ["Si", 0.1667, 0.5, 0.1151], ["Si", 0.3333, 0.8333, 0.1151], ["Si", 0.1667, 1.0, 0.1151], ["Si", 0.3333, 0.3333, 0.1151], ["Si", 0.5, 0.6667, 0.1151], ["Si", 0.5, 0.1667, 0.1151], ["Si", 0.6667, 0.5, 0.1151], ["Si", 0.8333, 0.8333, 0.1151], ["Si", 0.6667, 1.0, 0.1151], ["Si", 0.8333, 0.3333, 0.1151], ["Si", 0.0, 0.6667, 0.1151], ["Si", 0.0, 0.1667, 0.1151], ["C", 0.1667, 0.6667, 0.1295], ["C", 0.3333, 0.0, 0.1295], ["C", 0.1667, 0.1667, 0.1295], ["C", 0.3333, 0.5, 0.1295], ["C", 0.5, 0.8333, 0.1295], ["C", 0.5, 0.3333, 0.1295], ["C", 0.6667, 0.6667, 0.1295], ["C", 0.8333, 0.0, 0.1295], ["C", 0.6667, 0.1667, 0.1295], ["C", 0.8333, 0.5, 0.1295], ["C", 0.0, 0.8333, 0.1295], ["C", 0.0, 0.3333, 0.1295], ["Si", 0.1667, 0.6667, 0.1727], ["Si", 0.3333, 0.0, 0.1727], ["Si", 0.1667, 0.1667, 0.1727], ["Si", 0.3333, 0.5, 0.1727], ["Si", 0.5, 0.8333, 0.1727], ["Si", 0.5, 0.3333, 0.1727], ["Si", 0.6667, 0.6667, 0.1727], ["Si", 0.8333, 0.0, 0.1727], ["Si", 0.6667, 0.1667, 0.1727], ["Si", 0.8333, 0.5, 0.1727], ["Si", 0.0, 0.8333, 0.1727], ["Si", 0.0, 0.3333, 0.1727], ["C", 1.0, 0.5, 0.1869], ["C", 0.1667, 0.8333, 0.1869], ["C", 0.0, 0.0, 0.1869], ["C", 0.1667, 0.3333, 0.1869], ["C", 0.3333, 0.6667, 0.1869], ["C", 0.3333, 0.1667, 0.1869], ["C", 0.5, 0.5, 0.1869], ["C", 0.6667, 0.8333, 0.1869], ["C", 0.5, 1.0, 0.1869], ["C", 0.6667, 0.3333, 0.1869], ["C", 0.8333, 0.6667, 0.1869], ["C", 0.8333, 0.1667, 0.1869], ["Si", 1.0, 0.5, 0.2302], ["Si", 0.1667, 0.8333, 0.2302], ["Si", 0.0, 0.0, 0.2302], ["Si", 0.1667, 0.3333, 0.2302], ["Si", 0.3333, 0.6667, 0.2302], ["Si", 0.3333, 0.1667, 0.2302], ["Si", 0.5, 0.5, 0.2302], ["Si", 0.6667, 0.8333, 0.2302], ["Si", 0.5, 1.0, 0.2302], ["Si", 0.6667, 0.3333, 0.2302], ["Si", 0.8333, 0.6667, 0.2302], ["Si", 0.8333, 0.1667, 0.2302], ["C", 0.1667, 0.6667, 0.2446], ["C", 0.3333, 0.0, 0.2446], ["C", 0.1667, 0.1667, 0.2446], ["C", 0.3333, 0.5, 0.2446], ["C", 0.5, 0.8333, 0.2446], ["C", 0.5, 0.3333, 0.2446], ["C", 0.6667, 0.6667, 0.2446], ["C", 0.8333, 0.0, 0.2446], ["C", 0.6667, 0.1667, 0.2446], ["C", 0.8333, 0.5, 0.2446], ["C", 0.0, 0.8333, 0.2446], ["C", 0.0, 0.3333, 0.2446], ["H", 0.1667, 0.6667, 0.2691], ["H", 0.3333, 0.0, 0.2691], ["H", 0.1667, 0.1667, 0.2691], ["H", 0.3333, 0.5, 0.2691], ["H", 0.5, 0.8333, 0.2691], ["H", 0.5, 0.3333, 0.2691], ["H", 0.6667, 0.6667, 0.2691], ["H", 0.8333, 0.0, 0.2691], ["H", 0.6667, 0.1667, 0.2691], ["H", 0.8333, 0.5, 0.2691], ["H", 0.0, 0.8333, 0.2691], ["H", 0.0, 0.3333, 0.2691], ["N", 0.2007, 0.9043, 0.8431], ["Hf", 0.0068, 0.3491, 0.6978], ["N", 0.6335, 0.7528, 0.8886], ["Hf", 0.4953, 0.6778, 0.9304], ["O", 0.5043, 0.5095, 0.6625], ["O", 0.8284, 0.1752, 0.9622], ["O", 0.9969, 0.156, 0.9081], ["Hf", 0.936, 0.864, 0.7568], ["N", 0.505, 0.0085, 0.666], ["O", 0.405, 0.7781, 0.9055], ["N", 0.8414, 0.6633, 0.6641], ["O", 0.2237, 0.9092, 0.9041], ["O", 0.2477, 0.8483, 0.7765], ["O", 0.2997, 0.1968, 0.8505], ["Hf", 0.9862, 0.6589, 0.6933], ["N", 0.0102, 0.6182, 0.9017], ["O", 0.0669, 0.8431, 0.7211], ["O", 0.6649, 0.4798, 0.9089], ["Hf", 0.8456, 0.9716, 0.8857], ["O", 0.0825, 0.3556, 0.8427], ["O", 0.165, 0.3307, 0.9638], ["O", 0.8327, 0.291, 0.7259], ["O", 0.9007, 0.7113, 0.7845], ["Hf", 0.1857, 0.2809, 0.8727], ["O", 0.3612, 0.8969, 0.7236], ["O", 0.5813, 0.6158, 0.8084], ["Hf", 0.5868, 0.5489, 0.8735], ["O", 0.8429, 0.6567, 0.9626], ["O", 0.2609, 0.1424, 0.7276], ["Mg", 0.2319, 0.7501, 0.9293], ["O", 0.9985, 0.4963, 0.6652], ["O", 0.2505, 0.606, 0.786], ["O", 0.6638, 0.997, 0.7174], ["O", 0.2665, 0.1852, 0.9078], ["O", 0.4276, 0.4749, 0.9083], ["O", 0.4278, 0.1357, 0.7943], ["O", 0.5116, 0.057, 0.8537], ["Hf", 0.7427, 0.5773, 0.812], ["Hf", 0.1565, 0.2334, 0.7571], ["O", 0.3333, 0.1627, 0.6629], ["O", 0.6583, 0.331, 0.9608], ["Mg", 0.2283, 0.0737, 0.8145], ["O", 0.3284, 0.665, 0.9604], ["Hf", 0.8467, 0.5195, 0.9326], ["O", 0.843, 0.3312, 0.9121], ["O", 0.5538, 0.1933, 0.7319], ["O", 0.3915, 0.7413, 0.8358], ["Hf", 0.8967, 0.1711, 0.8251], ["Hf", 0.3632, 0.0558, 0.7521], ["O", 0.6177, 0.4036, 0.8432], ["Hf", 0.8395, 0.9875, 0.6889], ["Hf", 0.4887, 0.8447, 0.6918], ["O", 0.8099, 0.9381, 0.7733], ["Hf", 0.6535, 0.1424, 0.9316], ["O", 0.0426, 0.6085, 0.8399], ["O", 0.4972, 0.4978, 0.9629], ["O", 0.6897, 0.0218, 0.9032], ["O", 0.8153, 0.2888, 0.8454], ["Hf", 0.3538, 0.4955, 0.6953], ["O", 0.0018, 0.001, 0.9638], ["N", 0.016, 0.0082, 0.6663], ["Hf", 0.9848, 0.4452, 0.8714], ["O", 0.7134, 0.1349, 0.7947], ["Mg", 0.7252, 0.3866, 0.7455], ["O", 0.5117, 0.0092, 0.9623], ["O", 0.8048, 0.5597, 0.7198], ["O", 0.0808, 0.5641, 0.7204], ["N", 0.6542, 0.8174, 0.6684], ["O", 0.1166, 0.0366, 0.7763], ["O", 0.2968, 0.3548, 0.7878], ["O", 0.9904, 0.4833, 0.9619], ["Hf", 0.3498, 0.0713, 0.8753], ["O", 0.7164, 0.4011, 0.7891], ["O", 0.3962, 0.6717, 0.7228], ["O", 0.1598, 0.8324, 0.6646], ["O", 0.5054, 0.4942, 0.7193], ["O", 0.1663, 0.8483, 0.9615], ["Hf", 0.2239, 0.7553, 0.8184], ["O", 0.7395, 0.9813, 0.8468], ["Hf", 0.016, 0.3155, 0.9357], ["Hf", 0.3718, 0.5368, 0.8117], ["O", 0.3439, 0.6622, 0.6649], ["O", 0.1715, 0.3546, 0.6653], ["O", 0.8009, 0.8186, 0.719], ["O", 0.9881, 0.2247, 0.7816], ["O", 0.3251, 0.1643, 0.963], ["Hf", 0.248, 0.6964, 0.746], ["O", 0.9639, 0.1279, 0.7245], ["O", 0.0095, 0.0943, 0.8518], ["O", 0.668, 0.3321, 0.664], ["O", 0.6427, 0.8088, 0.9609], ["N", 0.8412, 0.1789, 0.669], ["Hf", 0.4653, 0.3317, 0.9324], ["O", 0.9734, 0.8908, 0.9012], ["O", 0.5096, 0.182, 0.9099], ["O", 0.3741, 0.469, 0.8533], ["Hf", 0.1401, 0.0009, 0.9345], ["Hf", 0.1814, 0.0138, 0.6887], ["Hf", 0.7948, 0.0984, 0.7562], ["O", 0.1344, 0.4311, 0.8991], ["Hf", 0.5366, 0.8723, 0.8686], ["O", 0.818, 0.6789, 0.8534], ["Hf", 0.0248, 0.7708, 0.8719], ["Hf", 0.6186, 0.2327, 0.8205], ["O", 0.185, 0.3829, 0.7241], ["Hf", 0.6525, 0.1802, 0.6916], ["Hf", 0.6852, 0.6295, 0.6953]]}, "definitions": "The barrier for holes is the channel's valence edge less the insulator's, and that for electrons is the insulator's conduction edge less the channel's. By our own rule, the glass's valence edge passes over one filled level for every 20 anions, which in oxides usually puts it 0.2 to 0.7 eV under the highest, and with nitrogen can put it further. Its conduction edge passes over up to as many empty levels that are spread over fewer than ten atoms.", "run_times": ["r²SCAN and HSE06 on the channel's crystal (8 atoms): 8 s on 16 vCPUs (Intel Xeon).", "melt, quench and vibrations of the glass with PET-MAD, 6 runs (104 atoms): 2,683 to 4,597 s each on 4 vCPUs (AMD EPYC).", "r²SCAN relaxation of the glass in the DFT code, 6 runs (104 atoms): 285 to 1,896 s each on 16 vCPUs (Intel Xeon).", "levels of the glass in the DFT code, once with HSE06 and twice with dielectric-dependent PBE0, 6 runs (104 atoms): 720 to 945 s each on 16 vCPUs (Intel Xeon).", "melt and quench of the insulator on the channel with PET-MAD, 10 runs (275 atoms): 876 to 2,430 s each on 16 vCPUs (AMD EPYC, Intel Xeon).", "r²SCAN relaxation of the stack in the DFT code, 10 runs (371 atoms): 260 to 556 s each on 16 vCPUs (Intel Xeon)."]}